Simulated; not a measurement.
{"formula": "ZnIn6Bi", "space_group": "C2/m", "property": "relaxed structure and formation energy", "method": {"name": "r²SCAN", "program": "dft", "known_error": "On alloys and other crystals with few anions or none in our tests, it missed measured formation enthalpies by 0.05 eV per atom and volumes by 1.5% on average. Its competing phases and elements may have used any of our builds. Put on one zero, their energies agreed within 0.13 meV per atom in nine of ten, but about one magnetic run in fifty ended in another state."}, "notes": ["A learned potential took the relaxation's first steps, and DFT finished it. No distortion of lower symmetry was looked for, except any that an order of spins or orbitals brings, so the crystal may be unstable against one.", "The hull is built from a list of measured and predicted phases of these elements, in the same method. Most of those were relaxed by a learned potential and then loosely by DFT, which in a few left the potential's cell as it was.", "Without spin–orbit coupling, which lowers free atoms of Tl, Pb, Bi and Po, the cohesive energy is too high.", "The states at the Fermi level are averaged over about 0.1 eV.", "A label such as In1 counts that element's sites, in the structure's order.", "The formation energy is relative to hcp Zn, tetragonal In and rhombohedral Bi.", "Our list of phases has no other structure of this formula, so none was compared."], "values": {"formation_energy_eV_per_atom": 0.06, "energy_above_hull_meV_per_atom": 94, "cohesive_energy_eV_per_atom": 2.21, "band_gap_eV": 0.0, "states_at_fermi_level_per_eV_per_atom": 0.44, "unenhanced_sommerfeld_coefficient_mJ_per_K2_per_mol_of_atoms": 1.03, "density_g_per_cm3": 7.65, "volume_Å3_per_atom": 26.14, "magnetic_order": "none", "formation_energy_with_spin_orbit_eV_per_atom": 0.058, "band_gap_with_spin_orbit_eV": 0.0, "states_at_fermi_level_with_spin_orbit_per_eV_per_atom": 0.44, "dimensions_of_bonding": 3, "is_polar": false, "nearest_neighbours_Å": {"Zn–In": 2.99, "In–In": 3.02, "Zn–Bi": 3.05}, "neighbours": {"Zn": "6 In (4 at 2.99 and 2 at 3.06 Å) and 2 Bi at 3.05 Å", "In1": "6 In at 3.03 to 3.32 Å, 1 Zn at 3.06 Å and 1 Bi at 3.35 Å", "In2": "1 Zn at 2.99 Å, 7 In at 3.02 to 3.63 Å and 2 Bi at 3.40 and 3.72 Å", "Bi": "2 Zn at 3.05 Å and 10 In (2 at 3.35, 4 at 3.40 and 4 at 3.72 Å)"}, "lowest_mixture_of_other_formulas": [{"formula": "In", "space_group": "Cmce", "share_of_atoms": 0.625, "formation_energy_eV_per_atom": -0.019, "lies_below_the_elements_reference": true, "structure_is_by_analogy": true}, {"formula": "InBi", "space_group": "F-43m", "share_of_atoms": 0.25, "formation_energy_eV_per_atom": -0.087, "structure_is_from": "the Materials Project"}, {"formula": "Zn", "share_of_atoms": 0.125}], "energy_above_that_mixture_meV_per_atom": 94}, "structure": {"cell": {"a": 7.234, "b": 10.693, "c": 6.105, "beta": 117.68}, "sites": [["Zn", "2a", 0, 0, 0], ["In", "4i", 0.4776, 0, 0.2346], ["In", "8j", 0.2218, 0.2361, 0.2398], ["Bi", "2c", 0, 0, 0.5]], "relaxed_in": "r²SCAN", "before_relaxation": {"source": "a calculated one from the Alexandria database", "space_group": "C2/m", "cell": {"a": 7.01, "b": 10.769, "c": 6.409, "beta": 117.28}, "sites": [["Zn", "2a", 0, 0, 0], ["In", "4i", 0.4767, 0, 0.2332], ["In", "8j", 0.2204, 0.2377, 0.2447], ["Bi", "2c", 0, 0, 0.5]]}}, "notes_on_the_results": {"notes": ["The values with spin–orbit coupling rest on a further run, with no atom moved. All the others leave it out. The coupling's change in the states at the Fermi level is only rough, above all near a band's edge, since its tetrahedra aren't corrected for the bands' curvature.", "Without a learned potential's first steps, DFT ends in a similar structure, which isn't clearly lower.", "The InBi in the mixture lies 63 meV per atom below a measured form, which is in space group P4/nmm (COD 9008957).", "No moments survive from a start with parallel spins."]}, "run_times": {"relaxation_and_ground_state": ["The learned potential PET-MAD, first guess at the structure, which DFT may not use (8 atoms): 13 s on 4 vCPUs (AMD EPYC).", "r²SCAN single point, 5 runs (8 atoms): from 10 s (180 k-points, light settings) to 31 s (160 k-points, spin-polarised, light settings) on 4 vCPUs (AMD EPYC), summing to 82 s.", "r²SCAN single point, 3 runs (8 atoms): from 8 s (180 k-points, spin-polarised, light settings) to 12 s (8×8×8 k-mesh) on 16 vCPUs (AMD EPYC), summing to 30 s.", "r²SCAN relaxation, 6 runs (8 atoms): from 8 s (180 k-points, 2 steps) to 39 s (192 k-points, 15 steps) on 16 vCPUs (AMD EPYC), summing to 2.1 min.", "r²SCAN relaxation, 3 runs (8 atoms): from 12 s (80 k-points, 2 steps) to 21 s (80 k-points, 7 steps) on 4 vCPUs (AMD EPYC), summing to 54 s.", "r²SCAN single point with band energies (8 atoms, 216 k-points, bands at 303 k-points): 15 s on 16 vCPUs (AMD EPYC).", "r²SCAN single point with density of states (8 atoms, 90 k-points, 720-point k-mesh for the density of states): 14 s on 16 vCPUs (AMD EPYC).", "r²SCAN+SOC single point with density of states (8 atoms, 90 k-points, 720-point k-mesh for the density of states): 32 s on 16 vCPUs (AMD EPYC).", "Together these used 69 vCPU-minutes."]}}